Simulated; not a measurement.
{"formula": "NbS2Cl2", "space_group": "C2/m", "property": "an insulator's quasiparticle gap, as photoemission measures it", "method": {"name": "G₀W₀, starting from the crystal as relaxed in r²SCAN+rVV10", "program": "dft", "settings": {"start": "r²SCAN"}, "as_run": ["G₀W₀ from r²SCAN, by the DFT code, on the structure that r²SCAN+rVV10 relaxed in the DFT code, with the screening's full dependence on frequency and without spin–orbit coupling or phonons."], "by_quantity": ["band gap, least direct gap: G₀W₀ from r²SCAN"], "in_general": "One step of many-body perturbation theory corrects a starting functional's band edges for screened exchange and correlation. Excitons, phonons and spin–orbit coupling, which usually lower absorption edges, are left out. Started from r²SCAN it averaged 0.1 eV above 24 simple solids' measured gaps, and started from HSE06 0.3, scattering by 0.2. From r²SCAN, shallow filled d levels left gaps too narrow, by 1.4 eV in CuCl and 0.5 in ZnO, probably partly because our basis is incomplete. The DFT code calculates the quasiparticle levels. Our own scripts extrapolate them in plane waves and k-points, interpolate the corrections onto the crystal's denser bands, and for heavy atoms may estimate spin–orbit coupling from its effect in r²SCAN."}, "notes": ["G₀W₀ from r²SCAN, by the DFT code, on the structure that r²SCAN+rVV10 relaxed in the DFT code, with the screening's full dependence on frequency and without spin–orbit coupling or phonons."], "caution": "Some of these results are doubtful; see the notes after them.", "values": {"band_gap_by_G₀W₀_from_r²SCAN_in_eV": 2.85, "least_direct_gap_by_G₀W₀_from_r²SCAN_in_eV": 2.85, "excess_of_the_least_direct_gap_over_the_band_gap_by_G₀W₀_from_r²SCAN_in_eV": 0}, "structure": {"cell": {"a": 6.258, "b": 11.107, "c": 6.666, "beta": 110.84}, "sites": [["Nb", "4g", 0, 0.129, 0], ["S", "4i", 0.1513, 0, 0.326], ["S", "4i", 0.3448, 0, 0.1413], ["Cl", "8j", 0.2235, 0.2075, 0.769]], "relaxed_in": "r²SCAN+rVV10", "starting_structure": "a measured one from the Crystallography Open Database"}, "notes_on_the_results": {"notes": ["Band gap by G₀W₀: 2.85 eV, direct, at the zone-boundary point k = (0, 1, 0.5). Other k-points, in another valley or along a flat band, lie so near an edge in energy that whether the gap is direct is too close to tell. Taken at face value, the valence band is 0.04 eV lower at a point near k = (0.25, 0.75, 0.3) than at the zone-boundary point k = (0, 1, 0.5). Here k is in the reciprocal axes of the conventional cell.", "In r²SCAN without rVV10, G₀W₀'s two edge states lie 1.65 eV apart. With bare exact exchange in place of r²SCAN's exchange and correlation they would lie 8.1 eV apart, so screening takes back 5.3 eV. The quasiparticles' weights Z are 0.77 at the top and 0.77 at the bottom.", "Convergence: 27 k-points, with the screening and the empty bands cut off at 100 eV, give an unconverged 2.72 eV. Extrapolating the mesh, from 18 and 27 points, changes that by +0.01 eV. Extrapolating the basis, by runs with harder PAW files and cutoffs of up to 260 eV on a coarser mesh, and by a remainder that is fitted to higher cutoffs in small cells, changes it by +0.12 eV. An edge lies between the mesh's points, where the correction is interpolated. The numerical error is about ±0.06 eV, mostly from the basis.", "Spin–orbit coupling changes r²SCAN's gap by under 0.02 eV."], "on_the_method": {"caveats": ["An edge lies between the mesh's points, where the correction is interpolated. The numerical error is about ±0.06 eV, mostly from the basis."], "uncertainty_of_the_calculation": {"band gap": "0.06 eV"}}}, "run_times": {"this_calculation": ["G₀W₀@r²SCAN quasiparticle energies with their ground state, 5 runs (10 atoms): from 13 s (3 k-points, 531 bands, 100 eV screening cutoff) to 36 s (3 k-points, 1,081 bands, 165 eV screening cutoff) on 4 vCPUs (AMD EPYC), summing to 1.8 min.", "G₀W₀@r²SCAN quasiparticle energies with their ground state (10 atoms, 3 k-points, 2,100 bands, 260 eV screening cutoff): 15 s on 16 vCPUs (AMD EPYC).", "r²SCAN+rVV10 single point with band energies (10 atoms, 45 k-points, bands at 12 k-points): 7 s on 4 vCPUs (AMD EPYC).", "r²SCAN single point, 2 runs (10 atoms): 6 s (45 k-points) and 11 s (180 k-points) on 4 vCPUs (AMD EPYC).", "r²SCAN single point with band energies (10 atoms, 45 k-points, bands at 97 k-points): 5 s on 16 vCPUs (AMD EPYC).", "r²SCAN single point with band energies, 2 runs (10 atoms, 45 k-points): 13 s (bands at 22 k-points) and 15 s (bands at 28 k-points) on 4 vCPUs (AMD EPYC).", "r²SCAN+SOC single point with band energies (10 atoms, 45 k-points, with a search for the band edges over many further k-points): 8 s on 16 vCPUs (AMD EPYC).", "Together these used 18 vCPU-minutes."]}}